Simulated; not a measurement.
{"formula": "Cu2ZnIn2S5", "space_group": "Cm", "property": "point defect", "of": {"defect": "Zn vacancy"}, "method": {"name": "HSE06 supercell at one k-point, with the atoms held where r²SCAN left them after a search in PBEsol, and corrected for its size", "program": "VASP 6.6.1, with our DFT code for the band gap and the permittivities, our DFT code for the step to the valence-band top, and pydefect 0.10.1 for the correction", "known_error": "This sort of defect wasn't checked systematically, but donors' levels deeper than 0.1 eV were 0.3 eV from measured ones on average, and anion vacancies' 0.5 eV. Any check of this hybrid's levels against measurement, here or in the notes, used r²SCAN's step from the supercell's highest filled level to the valence-band top. None was repeated with the hybrid's own step, which is used here. That step is calculated in our DFT code, and is taken to be the same in VASP."}, "notes": ["Charges from +2 to −2 were calculated, in a supercell of 50 atoms whose images lie 9.5 Å apart. There, at one mean-value k-point, away from Γ, VASP relaxed 27 defect structures with PBEsol, and then, with r²SCAN, the best at each charge that the defect held. A relaxation stops, often at its first step in the second functional, once it is predicted to gain under 4 meV more in the first or 8 meV in the second, and that gain is counted. One that runs out of steps may have up to 50 meV left. The size correction (after Kumagai and Oba) uses a static permittivity of 10.5 to 10.9 by axis, from our DFT code's perturbation theory with r²SCAN. That functional gives this crystal a direct gap of only 0.32 eV, so the permittivity is a rough one, from a coarse k-mesh that avoids the points of high symmetry.", "At a charge of 0 or above, the vacancy's holes can bond the anions around it in many ways. So further starting structures brought those anions together, or moved one towards the empty site. The most promising new structures, if any, were also relaxed in r²SCAN, and count where it finds them clearly lower. A still lower one isn't ruled out.", "Each charge's spin was chosen at a k-point that splits degenerate levels, and in PBEsol unless another came close there, so a higher one may be the true one.", "The remaining notes are on the crystal's structure and ground state.", "r²SCAN puts Cu's and Ag's filled d levels too high, so such a compound's gap is typically 0.6 to 1.1 eV too narrow, and can close."], "caution": "Some of these results are doubtful; see the notes after them.", "structure": {"cell": {"a": 20.263, "b": 3.91, "c": 5.477, "beta": 105.68}, "sites": [["Cu", "2a", 0, 0, 0], ["Cu", "2a", 0.1998, 0, 0.2017], ["Zn", "2a", 0.4062, 0, 0.4154], ["In", "2a", 0.5965, 0, 0.6031], ["In", "2a", 0.8025, 0, 0.8183], ["S", "2a", 0.1005, 0, 0.3269], ["S", "2a", 0.3004, 0, 0.5311], ["S", "2a", 0.4963, 0, 0.7749], ["S", "2a", 0.7001, 0, 0.98], ["S", "2a", 0.9073, 0, 0.1755]], "relaxed_in": "r²SCAN", "starting_structure": "a calculated one from the Materials Project"}, "values": {"host_band_gap_eV": 1.16, "stable_charges": [0, -1, -2], "further_charges_may_be_stable": true, "transition_levels": [{"charges": "0/-1", "above_valence_band_eV": null, "below_conduction_band_eV": null}, {"charges": "-1/-2", "above_valence_band_eV": 0.57, "below_conduction_band_eV": 0.58}]}, "ground_state": {"method": "r²SCAN", "program": "our DFT code", "energy_above_hull_meV_per_atom": 12, "magnetic_order": "none"}, "notes_on_the_results": {"notes": ["VASP then ran HSE06 on four of the defect's structures and on the perfect cell, with the atoms held. Those are the states that were stable in r²SCAN or might become so, and the hybrid hasn't tested any other charge. The valence-band top is the perfect cell's highest level, moved by HSE06's own step from its k-point to the true top, and the gap of 1.2 eV is HSE06's by our DFT code. The step from the perfect cell's highest filled level to the valence-band top is 0.40 eV, by two HSE06 runs in our DFT code on r²SCAN's structures: the perfect supercell at its one k-point, and the crystal's own cell on a k-mesh. Having only one k-point shifts that level, usually downwards through the exact exchange, and counting the step from it cancels that error.", "A carrier that is widely spread in r²SCAN isn't shown to be localised in the hybrid. In so small a cell its exchange with itself and the size correction then make its level too deep, so that isn't settled. In our tests such acceptors came out 0.15 to 0.35 eV deeper than measured.", "A hybrid can put a charge's structures and spins in another order than r²SCAN does, and tends to favour bonds between anions. So any other one that r²SCAN had relaxed was to be repeated too, if by r²SCAN's differences of energy it would come within 0.2 eV of being stable in HSE06, within 0.5 eV at a charge that HSE06 hadn't yet run, or within 0.8 eV where it has more such bonds than r²SCAN's choice. That added two runs, at a charge of 0, but none of them changes the stable states.", "As the Fermi level rises through the gap, the defect's charge goes from 0 to −1, then −2. (0/−1) isn't settled, and came out 0.01 eV above the valence-band top and 1.15 eV below the conduction-band bottom. (−1/−2) lies 0.57 eV above the valence-band top and 0.58 eV below the conduction-band bottom. No positive state was found to be stable in the gap.", "Counting from the valence-band top, the study from r²SCAN's energies, in the same gap, has (0/−1) not settled; (−1/−2) at 0.91 eV.", "At a charge of −2, its 4 nearest S (at first 2.29 to 2.39 Å away) move about 0.05 Å inwards. At a charge of −1, with one unpaired electron and 74% of the atoms' spin on two Cu and one S, its 4 nearest S (at first 2.29 to 2.39 Å away) move about 0.05 Å inwards. At a charge of 0, with two unpaired electrons and 66% of the atoms' spin on four Cu and one S, its 4 nearest S (at first 2.29 to 2.39 Å away) move by under 0.05 Å on average.", "The study in r²SCAN has these doubts, which the hybrid hasn't tested. With the Fermi level at the conduction-band bottom, Cu on Zn's site and a distant vacancy of Cu together cost 0.8 eV less, so there this vacancy may turn into such a pair.", "Separate calculations, on this crystal or similar ones, suggest that, at a charge of 0, −1 or −2, the vacancy may have a lower structure than this search found, in which an atom of another element has left its own site for the empty one. So a level may be off by some tenths of an eV. The values and notes are for the structures that were found, which may persist behind a barrier that wasn't calculated."]}, "run_times": {"this_property": ["Our DFT code, r²SCAN single point (10 atoms, 48 k-points): 11 s on 4 vCPUs (Intel Xeon 6975P-C).", "Our DFT code, HSE06 single point (10 atoms, 100 k-points): 2.9 min on 16 vCPUs (AMD EPYC).", "Our DFT code, r²SCAN single point with band energies (10 atoms, 100 k-points, bands at 4 k-points): 15 s on 4 vCPUs (AMD EPYC).", "Our DFT code, r²SCAN DFPT permittivity and Born charges with their ground state (10 atoms, 48 k-points): 2.2 min on 16 vCPUs (AMD EPYC).", "Our DFT code, r²SCAN DFPT Γ-point phonons with their ground state (10 atoms, 48 k-points): 14 min on 16 vCPUs (AMD EPYC).", "pydefect, finite-size charge corrections, 32 runs: 2 to 4 s each on 4 vCPUs, summing to 87 s.", "Our DFT code, HSE06 single point of the perfect supercell for the step to the valence-band top (50 atoms, 1 k-point): 27 s on 16 vCPUs (Intel Xeon).", "Our DFT code, HSE06 single point with band edges for the step to the valence-band top (10 atoms, 105 k-points): 44 s on 16 vCPUs (Intel Xeon).", "Its runs, timed or not, include those on the perfect crystal, and the semilocal search for the defect's structures."]}}